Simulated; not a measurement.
{"formula": "Ba2ZnAsN", "space_group": "P2_1/m", "property": "dielectric response", "method": {"name": "r²SCAN perturbation theory for the field, and r²SCAN+rVV10 finite displacements for the vibrations, at 0 K", "program": "dft", "known_error": "In our tests against measurements, in r²SCAN, electronic permittivities of main-group and closed-shell compounds were typically 4% too high (65 crystals), and static ones from 20 to 40 were 16% off (20, mostly measured at room temperature)."}, "notes": ["In our tests on crystals that have gaps under 1.5 eV and no Pb or Bi, the electronic permittivity was up to 40% off.", "The indices and the reflectance, at normal incidence, hold well below the gap and above the vibrations, and the polarisability is by Clausius and Mossotti's relation. A single permittivity is a mean over directions, and the single index and the reflectance follow from the mean electronic permittivity. The principal indices are listed lowest first, and the birefringence is their spread.", "Tensors have x along a and y in the plane of a and b, and a Born tensor is that of the atom at its site's listed position, with a row for each direction of the field. An element's sites are numbered in the structure's order.", "The listed frequencies are harmonic, at Γ and transverse, with each degenerate set given once. Stability away from Γ wasn't calculated."], "caution": "Some of these results are doubtful; see the notes after them.", "structure": {"cell": {"a": 7.117, "b": 4.17, "c": 9.127, "beta": 108.38}, "sites": [["Ba", "2e", 0.1846, 0.25, 0.379], ["Ba", "2e", 0.2083, 0.25, 0.9636], ["Zn", "2e", 0.5405, 0.25, 0.7502], ["As", "2e", 0.6603, 0.25, 0.3015], ["N", "2e", 0.8237, 0.25, 0.8279]], "relaxed_in": "r²SCAN+rVV10", "starting_structure": "a calculated one from the Alexandria database"}, "values": {"static_permittivity": 22.1, "electronic_permittivity": 8.24, "ionic_permittivity": 13.9, "refractive_index": 2.87, "principal_refractive_indices": [2.605, 2.783, 3.19], "birefringence": 0.585, "reflectance_below_the_gap": 0.233, "electronic_polarisability_Å3_per_formula_unit": 21.7, "static_permittivity_tensor": [[16.3, 0, 0.4], [0, 31.0, 0], [0.4, 0, 19.1]], "electronic_permittivity_tensor": [[7.53, 0, 0.4], [0, 10.2, 0], [0.4, 0, 7.0]], "born_charges_e": [{"site": "Ba1", "mean": 2.67, "tensor": [[2.4, 0, -0.1], [0, 2.78, 0], [-0.15, 0, 2.81]]}, {"site": "Ba2", "mean": 2.79, "tensor": [[2.96, 0, 0.25], [0, 2.53, 0], [0.25, 0, 2.87]]}, {"site": "Zn", "mean": 1.38, "tensor": [[1.34, 0, 0.56], [0, 2.64, 0], [0.58, 0, 0.15]]}, {"site": "As", "mean": -3.08, "tensor": [[-2.66, 0, -0.03], [0, -4.12, 0], [-0.02, 0, -2.46]]}, {"site": "N", "mean": -3.75, "tensor": [[-4.05, 0, -0.69], [0, -3.84, 0], [-0.66, 0, -3.37]]}], "infrared_active_frequencies_cm-1": [68, 77, 94, 97, 115, 124, 141, 186, 217, 232, 279, 543], "permittivity_that_each_adds": [0.08, 0.06, 3.08, 2.66, 2.35, 0.25, 0.01, 2.09, 0.0, 1.68, 1.05, 0.59], "other_optical_frequencies_cm-1": [56, 63, 73, 75, 84, 96, 102, 114, 129, 144, 190, 206, 236, 281, 553], "highest_polar_longitudinal_frequency_cm-1": 604}, "ground_state": {"method": "r²SCAN+rVV10", "program": "dft", "energy_above_hull_meV_per_atom": 0, "magnetic_order": "none"}, "notes_on_the_results": {"notes": ["The least direct gap is only 0.92 eV in r²SCAN+rVV10, whose gaps are usually too narrow, so the electronic permittivity and the figures that grow with it may be too large. In our tests r²SCAN's ε∞ was 7% above measurement in GaAs, but 29% in Cu₂O, whose band edge has d states.", "Of the 13.9 that the ions add to the mean permittivity, 3.08 comes from the vibration at 94 cm⁻¹ (kinetic energy 37% Ba, 37% As and 24% Zn), 2.66 from that at 97 cm⁻¹ (70% As and 28% Ba) and 2.35 from that at 115 cm⁻¹ (46% As, 38% Ba and 13% Zn). The polar vibrations' mean frequency, weighted by what each adds and taken over inverse squares, is 121 cm⁻¹.", "The lowest optical vibration's kinetic energy is 68% Ba, 20% Zn and 11% As, and the highest one's 90% N and 10% Zn.", "The structure's symmetry forbids piezoelectricity.", "The remaining notes are on the crystal's structure and ground state.", "At its size, the gap in r²SCAN+rVV10 is typically 20 to 40% too narrow, by our tests, and can be under half the real one."]}, "run_times": {"this_property": ["r²SCAN+rVV10 finite-difference Γ-point phonons with their ground state (10 atoms, 96 k-points): 3.0 min on 16 vCPUs (Intel Xeon).", "r²SCAN DFPT permittivity and Born charges with their ground state (10 atoms, 96 k-points, 260-point k-mesh for the density and further k-points of its own for the field's response): 1.9 min on 16 vCPUs (AMD EPYC).", "Together these used 79 vCPU-minutes."]}}